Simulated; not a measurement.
{"formula": "C20H18I2N2O6Pd", "space_group": "P-1", "property": "electric field gradients and quadrupole couplings", "method": {"name": "r²SCAN+rVV10", "program": "dft", "known_error": "In our tests on 74 crystals, 83 quadrupole couplings of various elements lay typically 10% from the measured ones, and within 25% four times in five, though small ones can be far off."}, "notes": ["The gradients are for atoms at rest. Vzz is the tensor's principal value of largest size. A coupling is the size of eQVzz/h, for the isotope's tabulated quadrupole moment Q (Stone, IAEA, INDC(NDS)-0833, 2021). A site's number counts its element's sites in the structure's order.", "Spin–orbit coupling is left out, which can move the gradients at and beside I. In our tests it moved some heavy elements' by next to nothing, and Bi's in Bi₂Se₃ by over half.", "Our tests had no ²H, and no ¹⁴N in a molecule. Where water or a CH₃, NH₃ or NH₄ group turns, a measured coupling is an average, and can be far smaller.", "The remaining notes are on the crystal's structure and ground state.", "In a crystal of molecules, the gap in r²SCAN+rVV10 was typically 35 to 45% narrower than by G₀W₀ in our tests.", "With spin–orbit coupling a gap in r²SCAN+rVV10 is usually too narrow, so it needn't be nearer the real one than the gap without."], "caution": "Some of these results are doubtful; see the notes after them.", "values": {"sites": {"N": {"Vzz_1e21_V_per_m2": -1.73, "asymmetry": 0.77, "isotope": "14N", "quadrupole_coupling_size_MHz": 0.856, "highest_NQR_line_MHz": 0.808}, "H1": {"Vzz_1e21_V_per_m2": 2.66, "asymmetry": 0.07, "isotope": "2H", "quadrupole_coupling_size_MHz": 0.184, "highest_NQR_line_MHz": 0.141}, "H2": {"Vzz_1e21_V_per_m2": 2.81, "asymmetry": 0.05, "isotope": "2H", "quadrupole_coupling_size_MHz": 0.194, "highest_NQR_line_MHz": 0.148}, "H3": {"Vzz_1e21_V_per_m2": 2.68, "asymmetry": 0.13, "isotope": "2H", "quadrupole_coupling_size_MHz": 0.185, "highest_NQR_line_MHz": 0.145}, "H4": {"Vzz_1e21_V_per_m2": 2.57, "asymmetry": 0.09, "isotope": "2H", "quadrupole_coupling_size_MHz": 0.178, "highest_NQR_line_MHz": 0.137}, "H5": {"Vzz_1e21_V_per_m2": 2.79, "asymmetry": 0.04, "isotope": "2H", "quadrupole_coupling_size_MHz": 0.193, "highest_NQR_line_MHz": 0.147}, "H6": {"Vzz_1e21_V_per_m2": 2.72, "asymmetry": 0.07, "isotope": "2H", "quadrupole_coupling_size_MHz": 0.188, "highest_NQR_line_MHz": 0.144}, "H7": {"Vzz_1e21_V_per_m2": 2.88, "asymmetry": 0.07, "isotope": "2H", "quadrupole_coupling_size_MHz": 0.199, "highest_NQR_line_MHz": 0.153}, "H8": {"Vzz_1e21_V_per_m2": 2.86, "asymmetry": 0.07, "isotope": "2H", "quadrupole_coupling_size_MHz": 0.198, "highest_NQR_line_MHz": 0.152}, "H9": {"Vzz_1e21_V_per_m2": 2.65, "asymmetry": 0.08, "isotope": "2H", "quadrupole_coupling_size_MHz": 0.183, "highest_NQR_line_MHz": 0.141}, "Pd": {"Vzz_1e21_V_per_m2": null}, "C1": {"Vzz_1e21_V_per_m2": 3.48, "asymmetry": 0.89}, "C2": {"Vzz_1e21_V_per_m2": 2.48, "asymmetry": 0.51}, "C3": {"Vzz_1e21_V_per_m2": -5.45, "asymmetry": 0.17}, "C4": {"Vzz_1e21_V_per_m2": 3.36, "asymmetry": 0.12}, "C5": {"Vzz_1e21_V_per_m2": 3.56, "asymmetry": 0.15}, "C6": {"Vzz_1e21_V_per_m2": 4.2, "asymmetry": 0.17}, "C7": {"Vzz_1e21_V_per_m2": 2.81, "asymmetry": 0.35}, "C8": {"Vzz_1e21_V_per_m2": 4.37, "asymmetry": 0.23}, "C9": {"Vzz_1e21_V_per_m2": 2.79, "asymmetry": 0.35}, "C10": {"Vzz_1e21_V_per_m2": -3.34, "asymmetry": 0.68}, "O1": {"Vzz_1e21_V_per_m2": -14.6, "asymmetry": 0.08, "isotope": "17O", "quadrupole_coupling_size_MHz": 9.02, "highest_NQR_line_MHz": 2.7}, "O2": {"Vzz_1e21_V_per_m2": 12.9, "asymmetry": 0.26, "isotope": "17O", "quadrupole_coupling_size_MHz": 7.98, "highest_NQR_line_MHz": 2.36}, "O3": {"Vzz_1e21_V_per_m2": -18.3, "asymmetry": 0.81, "isotope": "17O", "quadrupole_coupling_size_MHz": 11.3, "highest_NQR_line_MHz": 3.09}, "I": {"Vzz_1e21_V_per_m2": 71.0, "asymmetry": 0.16, "Vzz_axis": "towards a neighbouring Pd", "isotope": "127I", "quadrupole_coupling_size_MHz": 1181, "highest_NQR_line_MHz": 353}}}, "structure": {"cell": {"a": 4.9, "b": 9.584, "c": 13.37, "alpha": 68.46, "beta": 77.71, "gamma": 80.51}, "sites": [["N", "2i", 0.3212, 0.1028, 0.1335], ["H", "2i", 0.1246, 0.4511, 0.5753], ["H", "2i", 0.1653, 0.578, 0.8234], ["H", "2i", 0.2056, 0.3875, 0.3708], ["H", "2i", 0.2592, 0.6635, 0.414], ["H", "2i", 0.2992, 0.9984, 0.5636], ["H", "2i", 0.2808, 0.2687, 0.5781], ["H", "2i", 0.4448, 0.6459, 0.9314], ["H", "2i", 0.4075, 0.9361, 0.3303], ["H", "2i", 0.5149, 0.6257, 0.3074], ["Pd", "1a", 0, 0, 0], ["C", "2i", 0.0539, 0.7481, 0.6196], ["C", "2i", 0.2183, 0.7847, 0.6867], ["C", "2i", 0.2006, 0.0659, 0.0828], ["C", "2i", 0.2566, 0.6846, 0.7904], ["C", "2i", 0.3369, 0.9218, 0.6432], ["C", "2i", 0.3189, 0.3866, 0.5529], ["C", "2i", 0.4129, 0.7209, 0.8507], ["C", "2i", 0.4513, 0.5945, 0.3955], ["C", "2i", 0.4937, 0.9596, 0.7025], ["C", "2i", 0.4715, 0.1413, 0.1937], ["O", "2i", 0.0541, 0.8179, 0.5229], ["O", "2i", 0.0939, 0.3687, 0.3234], ["O", "2i", 0.3969, 0.4387, 0.4364], ["I", "2i", 0.0577, 0.7255, 0.1392]], "relaxed_in": "r²SCAN+rVV10", "starting_structure": "a measured one from the Crystallography Open Database"}, "ground_state": {"method": "r²SCAN+rVV10", "program": "dft", "energy_above_hull_meV_per_atom": 264, "magnetic_order": "none"}, "notes_on_the_results": {"notes": ["In 10²¹ V/m², Vzz comes out as −8.52 (asymmetry 0.71) at Pd. That isn't given as a value, since it's what is left of large parts that cancel, on which our codes have disagreed.", "By Löwdin's projections, I's p orbital along the axis of Vzz holds 1.46 electrons, and the two across it 1.95 each on average. These counts move charge from anions to cations, so they compare only between sites with like neighbours, and to about 0.03 electron. In our tests such counts followed large changes of a gradient, but not always those of about 10%.", "Where the asymmetry is near 1, Vzz's sign and axis say little.", "The remaining notes are on the crystal's structure and ground state.", "Its volume ends 8% smaller than in the measured structure from which it began. The calculation leaves out thermal and zero-point expansion."]}, "run_times": {"this_property": ["r²SCAN+rVV10 single point with electric field gradients (49 atoms, 84 k-points): 31 s on 16 vCPUs (Intel Xeon).", "r²SCAN+rVV10 single point (49 atoms, 84 k-points): 27 s on 16 vCPUs (AMD EPYC).", "Together these used 15 vCPU-minutes."]}}